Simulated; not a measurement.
{"formula": "Gd5Ru2O12", "space_group": "C2/m", "property": "relaxed structure and formation energy", "method": {"name": "r²SCAN", "program": "dft", "known_error": "On oxides and halides in our tests, it missed measured formation enthalpies by 0.07 eV per atom and volumes by 1% on average. Its competing phases and elements may have used one too. Put on one zero, their energies agreed within 0.13 meV per atom in nine of ten, but about one magnetic run in fifty ended in another state."}, "notes": ["A learned potential took the relaxation's first steps, and DFT finished it. No distortion of lower symmetry was looked for, except any that an order of spins or orbitals brings, so the crystal may be unstable against one.", "The hull is built from a list of measured and predicted phases of these elements, in the same method. Most of those were relaxed by a learned potential and then loosely by DFT, which in a few left the potential's cell as it was.", "In our tests the cohesive energies of 22 transition metals missed by 0.4 eV per atom on average, and a compound carries its elements' errors in proportion.", "A label such as Gd1 counts that element's sites, in the structure's order.", "The formation energy is relative to ferromagnetic hcp Gd, hcp Ru and O₂ molecules.", "Our list of phases has no other structure of this formula, so none was compared.", "Its gap is called direct or indirect in the zone of the magnetic cell, which is twice as large as the crystal's primitive cell and folds its bands.", "The calculation leaves out spin–orbit coupling, which is strong on Ru, and can change or remove the moments, and with them the order and any gap.", "r²SCAN can choose the wrong magnetic order, or give one to a crystal that really has none."], "caution": "Some of these results are doubtful; see the notes after them.", "structure": {"cell": {"a": 12.471, "b": 5.846, "c": 7.429, "beta": 107.47}, "sites": [["Gd", "2a", 0, 0, 0], ["Gd", "4i", 0.304, 0, 0.1412], ["Gd", "4i", 0.3097, 0, 0.6697], ["Ru", "4h", 0, 0.2356, 0.5], ["O", "4i", 0.0003, 0, 0.69], ["O", "4i", 0.4996, 0, 0.3228], ["O", "8j", 0.1539, 0.2507, 0.0756], ["O", "8j", 0.162, 0.2564, 0.5811]], "relaxed_in": "r²SCAN", "before_relaxation": {"source": "a calculated one from the Open Quantum Materials Database", "space_group": "C2/m", "cell": {"a": 12.408, "b": 5.822, "c": 7.4, "beta": 107.52}, "sites": [["Gd", "2a", 0, 0, 0], ["Gd", "4i", 0.3036, 0, 0.1405], ["Gd", "4i", 0.3106, 0, 0.6713], ["Ru", "4h", 0, 0.2359, 0.5], ["O", "4i", 0.0008, 0, 0.6939], ["O", "4i", 0.4992, 0, 0.3163], ["O", "8j", 0.1536, 0.2509, 0.0749], ["O", "8j", 0.1641, 0.2581, 0.5821]]}}, "values": {"formation_energy_eV_per_atom": -2.928, "energy_above_hull_meV_per_atom": 0, "cohesive_energy_eV_per_atom": 6.44, "band_gap_eV": 1.2, "gap_is_direct": true, "least_direct_gap_eV": 1.2, "density_g_per_cm3": 7.59, "volume_Å3_per_atom": 13.6, "magnetic_order": "antiferromagnetic", "kind_of_order_is_decided_in_this_method": true, "net_moment_μB_per_formula_unit": 0.0, "dimensions_of_bonding": 3, "is_polar": false, "nearest_neighbours_Å": {"Ru–O": 1.93, "Gd–O": 2.3}, "neighbours": {"Gd1": "6 O (2 at 2.30 and 4 at 2.34 Å) [GdO₆ octahedron, angles 77 to 103°]", "Gd2 and Gd3": "7 O at 2.31 to 2.45 Å", "Ru": "6 O (2 at 1.93, 2 at 1.97 and 2 at 2.03 Å) [RuO₆ octahedron, angles 81 to 94°]", "O1": "2 Ru at 1.97 Å (89° apart) and 1 Gd at 2.30 Å", "O2": "2 Ru at 2.03 Å (99° apart) and 2 Gd at 2.36 and 2.41 Å", "O3": "4 Gd at 2.31 to 2.35 Å", "O4": "1 Ru at 1.93 Å and 3 Gd (1 at 2.31, 1 at 2.44 and 1 at 2.45 Å)"}, "shortest_distances_of_other_pairs_Å": {"Ru–Ru": 2.75, "Gd–Ru": 3.38, "Gd–Gd": 3.53}, "lowest_mixture_of_other_formulas": [{"formula": "Gd3RuO7", "space_group": "Pna2_1", "share_of_atoms": 0.579, "formation_energy_eV_per_atom": -2.967, "structure_is_from": "the Materials Project"}, {"formula": "Gd2Ru2O7", "space_group": "Fd-3m", "share_of_atoms": 0.289, "formation_energy_eV_per_atom": -2.395, "structure_is_from": "the Materials Project"}, {"formula": "Gd2O3", "space_group": "Ia-3", "share_of_atoms": 0.132, "formation_energy_eV_per_atom": -3.722, "structure_is_from": "the Materials Project"}], "energy_above_that_mixture_meV_per_atom": -27}, "notes_on_the_results": {"notes": ["Through its 6 O, Gd1 shares edges with 2 Gd, and corners with 8 Gd (Gd–O–Gd 122 to 124°) and 4 Ru. Through its 7 O, Gd2 shares edges with 7 Gd and 2 Ru, and corners with 3 Gd. Through its 7 O, Gd3 shares edges with 6 Gd and 2 Ru, and corners with 3 Gd and 2 Ru. Through its 6 O, Ru shares edges with 4 Gd and 2 Ru, and corners with 4 Gd.", "The relaxed crystal is itself among the listed phases, one built by analogy with a form of Tb₅Ru₂O₁₂.", "Without a U, the gap in r²SCAN of a compound with moments on an open d shell can be several times too narrow."]}, "run_times": {"relaxation_and_ground_state": ["r²SCAN single point, 58 runs (spin-polarised): from 11 s (19 atoms, 36 k-points) to 7.0 min (38 atoms, 120 k-points) on 4 vCPUs, summing to 55 min.", "r²SCAN single point (19 atoms, 180 k-points, spin-polarised): 13 s on 16 vCPUs (AMD EPYC).", "r²SCAN single point (38 atoms, 120 k-points, spin-polarised): 5 s on one H100 GPU.", "r²SCAN relaxation, 3 runs (spin-polarised): from 22 s (19 atoms, 72 k-points, 6 steps) to 33 s (38 atoms, 18 k-points, 5 steps) on 16 vCPUs, summing to 78 s.", "r²SCAN relaxation, 2 runs (spin-polarised, 5 steps): 4 s (19 atoms, 72 k-points) and 6 s (38 atoms, 120 k-points) on one H100 GPU.", "r²SCAN single point with band energies, 2 runs (38 atoms, 120 k-points, spin-polarised): 72 s (bands at 67 k-points) and 91 s (bands at 105 k-points) on 16 vCPUs (AMD EPYC).", "r²SCAN single point with band energies (38 atoms, 120 k-points, bands at 30 k-points, spin-polarised): 5 s on one H100 GPU.", "Together these used 4.8 vCPU-hours and 21 s of an H100."]}}